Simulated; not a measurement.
{"formula": "Cu6TaNbSe8", "space_group": "F-43m", "property": "point defect", "of": {"defect": "Ti on Ta's site"}, "method": {"name": "r²SCAN supercell at one k-point, searched from several starting structures in PBEsol, corrected for its size, and set against HSE06's band edges", "program": "VASP 6.6.1, with our DFT code for the band edges and the permittivity, and pydefect 0.10.1 for the correction", "known_error": "Twenty-four acceptors' levels were 0.26 eV from measured ones on average, and mostly too deep; formation energies were 0.5 eV off for Schottky and Frenkel pairs, nearly all in halides, and a like calculation of neutral oxygen vacancies was 0.8 eV off."}, "notes": ["Where Ti has a partly filled d or f shell, its levels are less sure, since r²SCAN misplaces such a shell.", "Only the nearest neighbours are listed, so longer bonds may be left out.", "The remaining notes are on the crystal's structure and ground state.", "r²SCAN puts Cu's and Ag's filled d levels too high, so such a compound's gap is typically 0.6 to 1.1 eV too narrow, and can close."], "caution": "Some of these results are doubtful; see the notes after them.", "structure": {"cell": {"a": 11.33}, "sites": [["Cu", "24f", 0.2503, 0, 0], ["Ta", "4a", 0, 0, 0], ["Nb", "4b", 0.5, 0.5, 0.5], ["Se", "16e", 0.1245, 0.1245, 0.1245], ["Se", "16e", 0.6247, 0.6247, 0.6247]], "relaxed_in": "r²SCAN", "starting_structure": "a calculated one from the Materials Project"}, "values": {"host_band_gap_eV": 2.3, "stable_charges": [0, -1], "further_charges_may_be_stable": true, "transition_levels": [{"charges": "0/-1", "above_valence_band_eV": null, "below_conduction_band_eV": null}], "formation_energy_with_fermi_level_at_valence_band_top_eV": {"0": null, "-1": 0.82}, "formation_energy_with_fermi_level_in_mid_gap_eV": -0.32, "growth_for_these_energies": {"favours_the_defect": "most", "chemical_potentials_from_elements_at_0_K_eV": {"Ti": -3.9, "Ta": -3.58}, "in_equilibrium_with": ["solid Cu₃NbSe₄ from the Materials Project", "solid Cu₃TiSe₄ from OQMD"]}, "unpaired_electrons": {"0": 1, "-1": 0}}, "ground_state": {"method": "r²SCAN", "program": "our DFT code", "energy_above_hull_meV_per_atom": 0, "magnetic_order": "none"}, "notes_on_the_results": {"notes": ["Charges from +3 to −1 were calculated, in a supercell of 64 atoms whose images lie 11.3 Å apart. There, at one mean-value k-point, away from Γ, VASP relaxed 15 defect structures with PBEsol, and then, with r²SCAN, the best at each charge that the defect held. A relaxation stops, often at its first step in the second functional, once it is predicted to gain under 4 meV more in the first or 8 meV in the second, and that gain is counted. One that runs out of steps may have up to 50 meV left. The size correction (after Kumagai and Oba) uses a static permittivity of 7.0.", "Aligned by the mean electrostatic potential, HSE06's valence-band top lies 0.51 eV below r²SCAN's, and its conduction-band bottom 0.17 eV above r²SCAN's, whose gap is 1.63 eV with the supercell's settings. These values leave out spin–orbit coupling, which narrows the ground state's gap by 0.02 eV. Unless it is said below, a deep level stays put while those edges move, so its depth changes by that edge's shift.", "At a charge of 0 the hole has a wide orbital made of the band's own states, so that hole's energy is counted from the valence-band top, and moves with it from r²SCAN to HSE06. It isn't clear whether one of its orbitals shifts with a band edge from r²SCAN to HSE06, which leaves its acceptor level (between 0.18 and 0.69 eV above the valence-band top) unsettled.", "At a charge of −1, it has 4 Se at 2.42 Å and 6 Cu at 2.82 Å, where Ta had 4 Se at 2.44 Å and 6 Cu at 2.84 Å. At a charge of 0, with one unpaired electron, it has 4 Se at 2.41 Å and 6 Cu at 2.81 to 2.84 Å, where Ta had 4 Se at 2.44 Å and 6 Cu at 2.84 Å.", "At a charge of 0 the defect can capture an electron from the conduction-band bottom, which frees 2.12 eV. Its luminescence isn't settled, since its level (0/−1) turns on whether one of its orbitals moves with a band edge, which is in doubt, so these numbers are only for information. The atoms then move, by 0.5 amu^½ Å in mass-weighted distance, and give 0.02 eV to phonons, so the emission peaks at 2.10 eV. They relax too little within the cell for the phonons' energy to be told from noise, but by a classical estimate the band is 0.08 eV wide at half its height at 300 K. As it came, that energy is 25 meV, for a Huang–Rhys factor of 0.8, which is only for information. The two states' parabolas cross 55.0 eV up, which is the classical barrier to capture without light. Any error in HSE06's gap passes into these energies.", "These further numbers aren't settled. At a charge of 0 the search for a trapped hole found one that is bound by 0.45 eV, but only 11% of it lies on its leading atom. The distortion that traps the hole costs 0.04 eV, so that its light would peak at 1.81 eV.", "These numbers aren't settled, and are only for information. With the Fermi level at the valence-band top, the formation energy came out at 0.65 eV at a charge of 0. Counted from the valence-band top, the runs put the level (0/−1) at 0.18 eV.", "With the Fermi level at the valence-band top, the formation energy is 0.94 eV at a charge of +1. By these runs that charge is never stable, and in a larger cell the defect may not keep it.", "With the Fermi level less than 1.47 eV below the conduction-band bottom its energy is below zero, so it would form until it had pushed the Fermi level back."]}, "run_times": {"this_property": ["Our DFT code, r²SCAN single point (16 atoms, 3×3×3 k-mesh): 14 s on 4 vCPUs (AMD EPYC).", "Our DFT code, HSE06 single point with band energies (16 atoms, 3×3×3 k-mesh, bands at 1 k-point): 56 s on 16 vCPUs (AMD EPYC).", "Our DFT code, r²SCAN single point with band energies (16 atoms, 4×4×4 k-mesh, bands at 4 k-points): 25 s on 4 vCPUs (AMD EPYC).", "Our DFT code, r²SCAN DFPT Γ-point phonons, permittivity and Born charges with their ground state (16 atoms, 4×4×4 k-mesh, further k-points of its own for the field's response): 63 s on 16 vCPUs (AMD EPYC).", "pydefect, finite-size charge corrections, 25 runs: 2 to 4 s each on 4 vCPUs, summing to 66 s.", "Its runs, timed or not, include those on the perfect crystal, and any on an element, but not those behind its hull of competing phases."]}}